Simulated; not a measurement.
{"series": "5 layers of GaSe", "what_changes": "the stacking", "about": "These values are gathered from the members' own records, and the series may have further members that aren't given here. A pair of members is compared in the methods that have both. The methods disagree on it if two put it in opposite orders, each by more than any stated margin, and it's otherwise too close to tell if one is within that margin. Signs are counted likewise. A percentage is null where the mean size is within the margin. Agreement between methods doesn't show that they're right.", "quantities": [{"quantity": "the potential's step, in mV", "methods_and_checks": ["Plane-wave PAW DFT in VASP, for free-standing layers with static nuclei, each in its method's own structure. Any values in HSE06 or the RPA are instead single points on the r²SCAN+rVV10 structures. Each layer's type of structure is assumed, and it may never have been made in that form. A stacking's letters are its planes' sites from the bottom, with capitals for the anions and a space between layers. A step is the electrostatic potential in the vacuum above less that below. r²SCAN+rVV10's steps are 10% off measured ones in bilayers and 20% in thicker stacks, for BN and dichalcogenides. It puts MoS₂'s above those of WS₂, MoSe₂ and WSe₂, where the one study of all four puts it lowest. Binding energies and gaps weren't checked against measurements. "], "members": [{"member": "AbbA BccB AbbA BccB AbbA", "r²SCAN+rVV10": 0.0, "LDA": 0.0, "HSE06-D3(BJ)": 0.0}, {"member": "AbbA BccB CaaC AbbA BccB", "r²SCAN+rVV10": -70.7, "LDA": -119.5, "HSE06-D3(BJ)": -62.1}, {"member": "AbbA CaaC AbbA CaaC AbbA", "r²SCAN+rVV10": 0.0, "LDA": 0.0, "HSE06-D3(BJ)": 0.0}], "agreement": {"margin": 2.0, "all methods": {"on_each_member's_sign": {"agree": 1, "disagree": 0, "too_close_to_tell": 2}, "on_each_pair's_order": {"agree": 2, "disagree": 0, "too_close_to_tell": 1}}, "LDA against r²SCAN+rVV10": {"on_each_member's_sign": {"agree": 1, "disagree": 0, "too_close_to_tell": 2}, "on_each_pair's_order": {"agree": 2, "disagree": 0, "too_close_to_tell": 1}, "mean_difference": -16.3, "mean_absolute_difference_as_percent_of_the_mean_size": 69.0, "mean_absolute_difference_in_changes_between_members_as_percent_of_their_mean_size": 69.0}, "HSE06-D3(BJ) against r²SCAN+rVV10": {"on_each_member's_sign": {"agree": 1, "disagree": 0, "too_close_to_tell": 2}, "on_each_pair's_order": {"agree": 2, "disagree": 0, "too_close_to_tell": 1}, "mean_difference": 2.87, "mean_absolute_difference_as_percent_of_the_mean_size": 12.2, "mean_absolute_difference_in_changes_between_members_as_percent_of_their_mean_size": 12.2}}}, {"quantity": "the binding energy per interface, in meV/Å²"}, {"quantity": "the gap, in eV", "methods_and_checks": ["Plane-wave PAW DFT in VASP, for free-standing layers with static nuclei, each in its method's own structure. Any values in HSE06 or the RPA are instead single points on the r²SCAN+rVV10 structures. Each layer's type of structure is assumed, and it may never have been made in that form. A stacking's letters are its planes' sites from the bottom, with capitals for the anions and a space between layers. A step is the electrostatic potential in the vacuum above less that below. r²SCAN+rVV10's steps are 10% off measured ones in bilayers and 20% in thicker stacks, for BN and dichalcogenides. It puts MoS₂'s above those of WS₂, MoSe₂ and WSe₂, where the one study of all four puts it lowest. Binding energies and gaps weren't checked against measurements. "], "members": [{"member": "AbbA BccB AbbA BccB AbbA", "r²SCAN+rVV10": 1.632, "LDA": 1.104, "HSE06": 2.044}, {"member": "AbbA BccB CaaC AbbA BccB", "r²SCAN+rVV10": 1.63, "LDA": 1.102, "HSE06": 2.042}, {"member": "AbbA CaaC AbbA CaaC AbbA", "r²SCAN+rVV10": 1.634, "LDA": 1.108, "HSE06": 2.045}], "agreement": {"margin": 0.01, "all methods": {"on_each_member's_sign": {"agree": 3, "disagree": 0}, "on_each_pair's_order": {"agree": 0, "disagree": 0, "too_close_to_tell": 3}}, "LDA against r²SCAN+rVV10": {"on_each_member's_sign": {"agree": 3, "disagree": 0}, "on_each_pair's_order": {"agree": 0, "disagree": 0, "too_close_to_tell": 3}, "mean_difference": -0.527, "mean_absolute_difference_as_percent_of_the_mean_size": 32.3, "mean_absolute_difference_in_changes_between_members_as_percent_of_their_mean_size": null}, "HSE06 against r²SCAN+rVV10": {"on_each_member's_sign": {"agree": 3, "disagree": 0}, "on_each_pair's_order": {"agree": 0, "disagree": 0, "too_close_to_tell": 3}, "mean_difference": 0.412, "mean_absolute_difference_as_percent_of_the_mean_size": 25.2, "mean_absolute_difference_in_changes_between_members_as_percent_of_their_mean_size": null}}}]}